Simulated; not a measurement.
{"conductor": "Cu (fcc)", "boundary": "Σ11 (113)[1-10] symmetric tilt boundary", "disorientation_deg": 50.5, "guest": "Ag", "series": ["The resistance that guests add to the Σ11 (113)[1-10] symmetric tilt boundary of Cu (fcc)", "The resistance that Ag adds to conductors' grain boundaries"], "method": "Landauer transmission at zero bias between two semi-infinite perfect crystals, from plane-wave PAW DFT in our DFT code, in r²SCAN, PBEsol and LAK (the meta-GGA of Lebeda, Aschebrock and Kümmel), all on one structure. The junction's potential comes from a slab of 90 atoms, with about 15 Å or more of each crystal, k-points that span 38 Å or more, a Gaussian smearing of 0.1 eV and no search for lower electronic states. Each crystal's potential comes from a bulk run of its own. The plane waves fade out smoothly around 450 eV in r²SCAN, 360 eV in PBEsol and 570 eV in LAK. The conductance per area, G, is averaged over the electrons' energies at 300 K, with the atoms at rest, and is summed over 2,405 inequivalent k-points in r²SCAN, which the program refined. With G₁ and G₂ the perfect crystals' ballistic conductances, the specific resistance is 1/G − (1/G₁ + 1/G₂)/2, a formula that takes the arriving electrons' directions to be randomised. 1 fΩ m² is 10⁻¹⁵ Ω m². Those sizes and methods are of the cell with 4.72 guests per nm². The clean boundary has the same cutoffs, in its own repeat.", "structure_found_by": "The clean boundary is flat, ordered and at 0 K. 2,376 trials on interatomic potentials, ranked by the learned potential PET-MAD, proposed its forms. r²SCAN relaxed the best in a periodic bicrystal, whose boundaries are about 12 Å apart, and this is the lowest that ended soundly, or the simplest that ties with it. It was then set between two perfect crystals at r²SCAN's lattice, which were held at the offset of that bicrystal's grains, and r²SCAN relaxed the 18 Å between them again, in a slab with about 7 Å or more of each. At 1.18 guests per nm², a learned potential proposed the guest's sites, r²SCAN relaxed 4 of them, and the lowest sound one was taken. Each denser cell starts from that site in a smaller repeat, with no new search, so it needn't be the lowest form at its coverage, and whether it would form wasn't calculated. Every cell was relaxed as a bicrystal with guests at one of its two boundaries, whose grains could part and slide, and then between perfect crystals as the clean one was. The guests are an ordered array, and not a random one. The dilute guest had no moment over 0.1 μB, so no cell has spin.", "tests": "On 15 ordered grain boundaries in 11 conductors, 25 Å of each crystal in the slab changed the resistance by at most 0.5%. Relaxing a region about 10 Å thicker around each of those boundaries changed its resistance by at most 2%. As a second code, SIESTA with TBtrans repeated 200 of our smaller ordered boundaries in PBEsol, on the same structures and by the same formula. Of those, 95 had a guest, and 183 were drawn at random. It gave no result on 2 more. Our DFT code's whole resistance differed from SIESTA's by a median 1.3%, and by at most 20%. In seven null tests, in which the guest was the host's own atom in a shaken supercell, the resistance came within 1.5% of the clean boundary's, and our margin for a real change is twice that. Without the refined run, what the guests add in the main method moved by a median 0.2% of the clean boundary's resistance, and by at most 3%, in 51 cells of 19 cases. A null test at copper's coherent twin was then 3.6% off, so without that run the margin is 7% at a boundary that reflects under a tenth.", "lab_check": "We found no usable measurement of what a known amount of an impurity adds to a boundary's resistance. On elemental metals' clean boundaries this method missed its lab check, as in earlier studies, since real polycrystals resisted up to several times as much.", "the_dilute_site": {"about": "In r²SCAN, PBEsol and RPBE, on r²SCAN's structures, scaled to each method's lattice, at a fixed length and at 0 K. A negative energy favours the boundary over the guest's lowest site in the bulk. In 20 tests, twice the area moved such an energy by about 0.04 eV on average (3 to 6% of the mean size), and by 0.2 eV at most. The lab check above isn't of these energies.", "sort": "in place of Cu", "distance_from_the_boundary's_plane_A": 0.0, "segregation_energy_eV": {"r²SCAN": -0.25, "PBEsol": -0.25, "RPBE": -0.21}}, "by_coverage": [{"guests_per_nm2": 1.18, "guests'_spacing_along_their_rows_and_between_those_A": [9.8, 8.7], "doubts": ["Some of these results are doubtful; see the notes after them."], "results": {"r²SCAN": {"specific_resistance_fOhm_m2": 0.0683, "conductance_per_fOhm_m2": 1.052, "perfect_crystal's_ballistic_conductance_per_fOhm_m2": 1.13, "percent_of_channels_reflected": 7.19, "program's_estimate_of_the_k_sum's_error_in_the_conductance_percent": 0.2}, "PBEsol": {"specific_resistance_fOhm_m2": 0.0683, "conductance_per_fOhm_m2": 1.054, "perfect_crystal's_ballistic_conductance_per_fOhm_m2": 1.14, "percent_of_channels_reflected": 7.21, "program's_estimate_of_the_k_sum's_error_in_the_conductance_percent": 0.2}, "LAK": {"specific_resistance_fOhm_m2": 0.0706, "conductance_per_fOhm_m2": 1.048, "perfect_crystal's_ballistic_conductance_per_fOhm_m2": 1.13, "percent_of_channels_reflected": 7.4, "program's_estimate_of_the_k_sum's_error_in_the_conductance_percent": 0.2}}, "clean_boundary's_specific_resistance_fOhm_m2": {"r²SCAN": 0.065, "PBEsol": 0.0651, "LAK": 0.067}, "added_resistance_fOhm_m2": {"r²SCAN": 0.0033, "PBEsol": 0.0032, "LAK": 0.0036}, "added_as_percent_of_the_clean": {"r²SCAN": 5, "PBEsol": 5, "LAK": 5}, "agreement": "The change is within our margin of 7% in every method.", "in_r²SCAN": {"guest's_neighbours_within_1.25_times_its_shortest_bonds_A": {"Cu": [2.6, 2.6, 2.61, 2.61, 2.63, 2.63, 2.63, 2.63, 2.67, 2.67, 2.67, 2.67]}, "widening_over_the_clean_boundary_A": 0.04, "grains'_slide_from_the_start_A": 0.0, "largest_change_in_a_distance_under_3.5_A_from_the_start_A": 0.01, "guest's_Bader_charge_e": -0.15}, "notes_on_the_results": {"doubts": ["In r²SCAN and PBEsol and LAK this cell or the clean one lacks the second, refined self-consistent run, so their difference is less sure."]}}, {"guests_per_nm2": 3.14, "guests'_spacing_along_their_rows_and_between_those_A": [5.7, 5.6], "doubts": ["Some of these results are doubtful; see the notes after them."], "results": {"r²SCAN": {"specific_resistance_fOhm_m2": 0.0773, "conductance_per_fOhm_m2": 1.043, "perfect_crystal's_ballistic_conductance_per_fOhm_m2": 1.13, "percent_of_channels_reflected": 8.06, "program's_estimate_of_the_k_sum's_error_in_the_conductance_percent": 0.2}, "PBEsol": {"specific_resistance_fOhm_m2": 0.0771, "conductance_per_fOhm_m2": 1.045, "perfect_crystal's_ballistic_conductance_per_fOhm_m2": 1.14, "percent_of_channels_reflected": 8.06, "program's_estimate_of_the_k_sum's_error_in_the_conductance_percent": 0.2}, "LAK": {"specific_resistance_fOhm_m2": 0.0803, "conductance_per_fOhm_m2": 1.037, "perfect_crystal's_ballistic_conductance_per_fOhm_m2": 1.13, "percent_of_channels_reflected": 8.33, "program's_estimate_of_the_k_sum's_error_in_the_conductance_percent": 0.2}}, "clean_boundary's_specific_resistance_fOhm_m2": {"r²SCAN": 0.065, "PBEsol": 0.0651, "LAK": 0.067}, "added_resistance_fOhm_m2": {"r²SCAN": 0.0123, "PBEsol": 0.012, "LAK": 0.0133}, "added_as_percent_of_the_clean": {"r²SCAN": 19, "PBEsol": 18, "LAK": 20}, "agreement": "All 3 methods with a value have it raise the resistance, by 18% to 20%.", "in_r²SCAN": {"guest's_neighbours_within_1.25_times_its_shortest_bonds_A": {"Cu": [2.58, 2.58, 2.61, 2.61, 2.65, 2.65, 2.65, 2.65, 2.67, 2.67, 2.67, 2.67]}, "widening_over_the_clean_boundary_A": 0.12, "grains'_slide_from_the_start_A": 0.0, "largest_change_in_a_distance_under_3.5_A_from_the_start_A": 0.13, "guest's_Bader_charge_e": -0.15}, "notes_on_the_results": {"doubts": ["In r²SCAN and PBEsol and LAK this cell or the clean one lacks the second, refined self-consistent run, so their difference is less sure."]}}, {"guests_per_nm2": 4.72, "guests'_spacing_along_their_rows_and_between_those_A": [4.4, 4.8], "doubts": ["Some of these results are doubtful; see the notes after them."], "results": {"r²SCAN": {"specific_resistance_fOhm_m2": 0.0849, "conductance_per_fOhm_m2": 1.035, "perfect_crystal's_ballistic_conductance_per_fOhm_m2": 1.13, "percent_of_channels_reflected": 8.78, "program's_estimate_of_the_k_sum's_error_in_the_conductance_percent": 0.2}, "PBEsol": {"specific_resistance_fOhm_m2": 0.0841, "conductance_per_fOhm_m2": 1.037, "perfect_crystal's_ballistic_conductance_per_fOhm_m2": 1.14, "percent_of_channels_reflected": 8.73, "program's_estimate_of_the_k_sum's_error_in_the_conductance_percent": 0.2}, "LAK": {"specific_resistance_fOhm_m2": 0.0886, "conductance_per_fOhm_m2": 1.029, "perfect_crystal's_ballistic_conductance_per_fOhm_m2": 1.13, "percent_of_channels_reflected": 9.11, "program's_estimate_of_the_k_sum's_error_in_the_conductance_percent": 0.3}}, "clean_boundary's_specific_resistance_fOhm_m2": {"r²SCAN": 0.065, "PBEsol": 0.0651, "LAK": 0.067}, "added_resistance_fOhm_m2": {"r²SCAN": 0.0199, "PBEsol": 0.019, "LAK": 0.0215}, "added_as_percent_of_the_clean": {"r²SCAN": 31, "PBEsol": 29, "LAK": 32}, "agreement": "All 3 methods with a value have it raise the resistance, by 29% to 32%.", "in_r²SCAN": {"guest's_neighbours_within_1.25_times_its_shortest_bonds_A": {"Cu": [2.52, 2.54, 2.59, 2.59, 2.65, 2.65, 2.66, 2.66, 2.68, 2.68, 2.68, 2.68]}, "widening_over_the_clean_boundary_A": 0.19, "grains'_slide_from_the_start_A": 0.0, "largest_change_in_a_distance_under_3.5_A_from_the_start_A": 0.14, "guest's_Bader_charge_e": -0.15}, "notes_on_the_results": {"doubts": ["In r²SCAN and PBEsol and LAK this cell or the clean one lacks the second, refined self-consistent run, so their difference is less sure."]}}], "the_boundary": {"about": "In r²SCAN, for the clean boundary in the periodic bicrystal. A bond joins atoms within 3.05 Å. An atom is disturbed if its neighbours lie, as a root mean square, over a tenth of the shortest bond from their places in either grain.", "lattice_constants_A": [3.576, 3.576, 3.576], "energy_J_m2": 0.348, "excess_volume_A3_per_A2": 0.14, "repeat's_area_A2": 10.6, "the_boundary's_plane_is": "a mirror", "disturbed_atoms_per_nm2": 28.3, "net_bonds_missing_per_nm2": 9.4, "shortest_distances_A": {"bicrystal": {"Cu–Cu": 2.39}, "bulk": {"Cu–Cu": 2.53}}}, "structure_at_4.72_guests_per_nm2": {"guest's_place_among_the_atoms_between_counted_from_0": 17, "repeat_in_the_plane_A": [[5.0567, 0.0, 0.0], [-1.2642, 4.1928, 0.0]], "lower_crystal": {"fills_the_heights_below_A": 2.777, "vectors_A": [[-2.5284, 0.0, 0.0], [1.2642, -4.1928, 0.0], [1.2642, -1.9058, 1.0781]], "atoms_A": [["Cu", 4.433, 0.953, 5.472]]}, "atoms_between_A": [["Cu", 3.169, 0.571, 3.313], ["Cu", 0.64, 0.571, 3.312], ["Cu", 3.169, 2.857, 4.397], ["Cu", 0.64, 2.857, 4.396], ["Cu", 4.434, 0.95, 5.472], ["Cu", 1.904, 0.95, 5.47], ["Cu", 1.903, 3.235, 6.55], ["Cu", -0.622, 3.236, 6.555], ["Cu", 3.166, 1.331, 7.628], ["Cu", 0.643, 1.334, 7.637], ["Cu", 3.164, 3.616, 8.698], ["Cu", 0.644, 3.619, 8.716], ["Cu", 4.421, 1.697, 9.784], ["Cu", 1.921, 1.716, 9.802], ["Cu", -0.646, 3.946, 10.84], ["Cu", 1.916, 4.027, 10.883], ["Cu", 3.168, 2.089, 12.114], ["Ag", 0.646, 2.011, 12.114], ["Cu", 1.916, 4.027, 13.345], ["Cu", -0.646, 3.945, 13.388], ["Cu", 1.92, 1.716, 14.426], ["Cu", 4.421, 1.696, 14.444], ["Cu", 0.643, 3.618, 15.511], ["Cu", 3.163, 3.616, 15.53], ["Cu", 0.643, 1.334, 16.591], ["Cu", 3.166, 1.331, 16.6], ["Cu", -0.622, 3.236, 17.673], ["Cu", 1.902, 3.235, 17.677], ["Cu", 4.434, 0.949, 18.755], ["Cu", 1.903, 0.949, 18.757], ["Cu", 3.169, 2.856, 19.83], ["Cu", 0.64, 2.857, 19.832], ["Cu", 3.169, 0.571, 20.915], ["Cu", 0.64, 0.571, 20.915]], "upper_crystal": {"fills_the_heights_above_A": 21.451, "vectors_A": [[2.5284, 0.0, 0.0], [-1.2642, 4.1928, 0.0], [-1.2642, 1.9058, 1.0781]], "atoms_A": [["Cu", 4.433, 0.953, 18.755]]}}, "run_times": ["r²SCAN relaxation between two leads, in our DFT code (29 atoms): 22 s on 16 vCPUs (AMD EPYC).", "r²SCAN relaxation of a bicrystal and its third vector, in our DFT code (176 atoms): 116 s on 32 vCPUs (AMD EPYC).", "r²SCAN relaxation of a bicrystal and its third vector, in our DFT code (176 atoms): 11 s on one H200.", "r²SCAN relaxation between two leads, in our DFT code, 3 runs (58 to 232 atoms): 167 to 872 s each on 32 vCPUs (Intel Xeon).", "r²SCAN transmission in our DFT code (360 atoms): 1,188 s on one H100.", "PBEsol transmission in our DFT code (360 atoms): 1,048 s on one H100.", "LAK transmission in our DFT code (360 atoms): 1,336 s on one H100.", "r²SCAN transmission in our DFT code (45 atoms): 321 s on 16 vCPUs (AMD EPYC).", "PBEsol transmission in our DFT code (45 atoms): 476 s on 16 vCPUs (Intel Xeon).", "LAK transmission in our DFT code (45 atoms): 633 s on 16 vCPUs (AMD EPYC).", "r²SCAN relaxation of a bicrystal and its third vector, in our DFT code, 4 runs (44 to 66 atoms): 45 to 71 s each on 16 vCPUs (AMD EPYC).", "r²SCAN transmission in our DFT code, 2 runs (90 to 135 atoms): 1,022 to 1,945 s each on 32 vCPUs (AMD EPYC).", "PBEsol transmission in our DFT code, 2 runs (90 to 135 atoms): 2,163 to 2,802 s each on 32 vCPUs (AMD EPYC, Intel Xeon).", "LAK transmission in our DFT code, 2 runs (90 to 135 atoms): 1,147 to 2,487 s each on 32 vCPUs (AMD EPYC)."]}